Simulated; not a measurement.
{"formula": "WIr2Zn2", "space_group": "Cmmm", "property": "orbital make-up of the electronic states", "method": {"name": "r²SCAN, with Löwdin's projections of the states", "program": "our DFT code", "known_error": "In our tests on 61 crystals, our DFT code and VASP agreed within 0.05 eV on a centre and 1 point on a share nine times in ten, but another choice of orbitals often changes a share by 10 to 60% of itself, and typically moves a centre by 0.1 eV, or by 0.3 for an early metal's d and 0.7 for a metal's p."}, "notes": ["Our DFT code projects the states on free atoms' orbitals, made orthogonal by Löwdin's method, and our own script averages over energy, so counts and shares are approximate.", "A shell's centre is the mean energy of the middle 80% of its filled states, over all its element's atoms, and its marks are the means around their 10% and 90% points. Its count includes its share of the bonds, so a formally empty shell has one too.", "In our tests against measurement (in arXiv:1505.05245 and arXiv:2007.11150), r²SCAN put the d states of Zn and Cd 1.6 to 3.2 eV too high.", "Energies are from the Fermi level, and states are counted down to −12 eV, or −17 for W 5d and Zn 3d. A shell may have gaps between its marks, so its centre is a mean and needn't be a level. Weight in a distant band can pull a mark far out, and the centre too.", "Densities of states are of both spins, and are converged to about 5%, except beside narrow peaks and in dips. Those at the Fermi level are averaged over about 0.1 eV, so beside a steep edge they take in its tail.", "The rest of the states lies in shells that aren't named, such as most elements' outer s, or in no orbital, as between the atoms. Most metals' empty p shells aren't projected on, so their neighbours' counts and shares take in part of that weight.", "These states are calculated without spin–orbit coupling, which would split Ir 5d and W 5d."], "values": {"filled_shells": {"W 5d": {"electrons_per_atom": 4.9, "centre_eV": -3.37, "lower_mark_eV": -6.1, "upper_mark_eV": -0.7}, "Ir 5d": {"electrons_per_atom": 8.1, "centre_eV": -3.23, "lower_mark_eV": -6.0, "upper_mark_eV": -1.0}, "Zn 3d": {"electrons_per_atom": 10.0, "centre_eV": -7.35, "lower_mark_eV": -7.8, "upper_mark_eV": -6.6}}, "states_at_the_fermi_level_per_eV_per_atom": 0.39, "mean_states_per_eV_per_atom_in_ranges_from_the_fermi_level": {"−1.5 to 0 eV": 0.67, "−0.3 to 0 eV": 0.46, "0 to 0.3 eV": 0.35, "0 to 1.5 eV": 0.36}, "shares_at_the_fermi_level_percent": {"Ir 5d": 38, "W 5d": 31, "Zn 3d": 1, "the rest": 30}, "states_at_the_fermi_level_per_eV_per_atom_of_its_element": {"W 5d": 0.61, "Ir 5d": 0.37, "Zn 3d": 0.008}}, "structure": {"cell": {"a": 2.802, "b": 18.719, "c": 2.836}, "sites": [["W", "2a", 0, 0, 0], ["Ir", "4j", 0, 0.4028, 0.5], ["Zn", "4i", 0, 0.1903, 0]], "relaxed_in": "r²SCAN", "starting_structure": "a calculated one from the Alexandria database"}, "ground_state": {"method": "r²SCAN", "program": "our DFT code", "energy_above_hull_meV_per_atom": 61, "magnetic_order": "none"}, "notes_on_the_results": {"notes": ["Within 1.5 eV of the Fermi level the density of states, per eV and atom and averaged over about 0.1 eV, is highest (0.97) at the lower end of that range. Within 1.5 eV of the Fermi level it is lowest (0.31) at +0.95 eV."]}, "run_times": {"this_property": ["Our DFT code, r²SCAN single point with density of states (5 atoms, 2,028 k-points, 13,248-point k-mesh for the density of states): 26 s on 16 vCPUs (AMD EPYC)."]}}